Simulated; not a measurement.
{"formula": "TlPuCl5", "space_group": "C2/c", "property": "magnetic ground state among collinear orders", "method": {"name": "r²SCAN+rVV10", "program": "dft", "known_error": "On compounds of Ce, Yb and the actinides in our tests, it told rightly whether a magnet has a net moment or is an antiferromagnet in 29 of 41, and gave moments to 30 of 43 that have no magnetic order."}, "notes": ["The moments are spins alone, and a site's is that within a sphere whose radius is about 0.4 of its atom's shortest bond.", "A label such as Cl2 counts that element's sites, in the structure's order.", "The values with spin–orbit coupling rest on a further run, with no atom moved and the spins started along c. All the others leave it out. A small change in an actinide's spin doesn't show that the coupling matters little.", "A partly filled 5f shell has several states in r²SCAN, and a calculation can end in one that is up to 0.1 eV per atom above the lowest, with another gap and another ranking of the magnetic orders.", "The moments on plutonium are the spins alone, without the orbital moment, which opposes the spin and is usually as large or larger. The real moments on plutonium, and their order, may be quite different, or they may vanish.", "r²SCAN puts the filled 5f levels of plutonium too high and the empty ones too low, so the real gap may be much wider than r²SCAN's, as it was by 1.5 to 2 eV in our tests of three dioxides."], "caution": "Some of these results are doubtful; see the notes after them.", "structure": {"cell": {"a": 11.45, "b": 7.21, "c": 10.912, "beta": 114.46}, "sites": [["Tl", "4e", 0, 0.4995, 0.25], ["Pu", "4a", 0, 0, 0], ["Cl", "4e", 0, 0.0307, 0.25], ["Cl", "8f", 0.118, 0.3109, 1.0364], ["Cl", "8f", 0.204, 0.1841, 0.6225]], "relaxed_in": "r²SCAN+rVV10", "starting_structure": "a calculated one from the Alexandria database"}, "values": {"magnetic_order": "ferromagnetic", "kind_of_order_is_decided_in_this_method": false, "net_moment_μB_per_formula_unit": 4.0, "magnetisation_T": 0.23, "site_moments_μB": {"Pu": 3.83, "Cl2": -0.03, "Cl3": -0.03}, "with_spin_orbit": {"sizes_of_spin_moments_μB": {"Pu": 3.64}, "net_spin_moment_μB_per_formula_unit": 3.85}, "without_it_on_the_same_k_points": {"sizes_of_spin_moments_μB": {"Pu": 3.83}, "net_spin_moment_μB_per_formula_unit": 4.0}, "list_of_orders": [{"order": "parallel spins", "energy_meV_per_magnetic_atom": 0}, {"order": "spins opposed in none of the Pu–Pu pairs at 5.46 Å and all at 6.77 Å", "energy_meV_per_magnetic_atom": 0.7}, {"order": "spins opposed in none of the Pu–Pu pairs at 5.46 Å and half at 6.77 Å", "energy_meV_per_magnetic_atom": 0.8}, {"order": "spins opposed in half of the Pu–Pu pairs at 5.46 Å and none at 6.77 Å", "energy_meV_per_magnetic_atom": 2.4}, {"order": "spins opposed in all of the Pu–Pu pairs at 5.46 Å and all at 6.77 Å", "energy_meV_per_magnetic_atom": 4.4}]}, "ground_state": {"method": "r²SCAN+rVV10", "program": "dft", "energy_above_hull_meV_per_atom": 56}, "notes_on_the_results": {"notes": ["By their coarse meshes of k-points, the list's energies can be several meV off.", "The crystal's relaxation moved far from the starting structure.", "The magnetic order is undecided, since the lowest states are too close to rank with confidence. One of them has opposed spins and no net moment, and the values are for another. The pairs that Cl bridges at over 140° are Pu–Cl–Pu at 5.46 Å (171°).", "This is the lowest state found from 13 collinear starts. The list's distances and energies, per Pu, are from rougher runs with fewer k-points, on the structure relaxed from parallel spins. With the full k-points, and relaxed only where that promised a gain, the best other state lies 0.6 meV per Pu higher. The gap depends on the order: in r²SCAN+rVV10 and on the same k-points, another state, with opposed spins and no net moment, has a gap that is 0.07 eV wider. The list leaves out further states, from +2.6 up."]}}